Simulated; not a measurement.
{"formula": "YSnGe", "space_group": "Cmcm", "property": "plasma frequency and Fermi velocity", "method": {"name": "r²SCAN", "program": "The DFT code and BoltzTraP2 26.3.1", "known_error": "In our tests on 28 metals, its plasma frequencies missed the measured ones by 13% in the median and were mostly too high, most of all in the magnets Fe and FeSn, at 1.7 and 2.6 times the measured."}, "notes": ["BoltzTraP2 interpolated the bands from 600 irreducible k-points. The sums over the Fermi surface are at 300 K, without spin–orbit coupling. The plasma frequency is Drude's, unscreened. All electrons are taken to have one mean free path λ, which isn't calculated. Correlations that make electrons heavier are left out."], "values": {"plasma_frequency_eV": 5.2, "rms_fermi_velocity_1e5_m_per_s": 7.87, "resistivity_times_mean_free_path_1e-16_ohm_m2": 15.6, "lowest_plasma_frequency_eV": 3.2, "highest_plasma_frequency_eV": 6.52, "resistivity_times_mean_free_path_along_best_axis_1e-16_ohm_m2": 10.5, "resistivity_times_mean_free_path_along_worst_axis_1e-16_ohm_m2": 31.6}, "structure": {"cell": {"a": 4.244, "b": 16.739, "c": 4.034}, "sites": [["Y", "4c", 0, 0.096, 0.25], ["Sn", "4c", 0, 0.7439, 0.25], ["Ge", "4c", 0, 0.4504, 0.25]], "relaxed_in": "r²SCAN", "starting_structure": "a calculated one from the Materials Project"}, "ground_state": {"method": "r²SCAN", "program": "dft", "energy_above_hull_meV_per_atom": 0, "magnetic_order": "none"}, "notes_on_the_results": {"notes": ["The plasma frequency is 6.52 eV along c, 5.33 along a and 3.20 along b, with a root mean square of 5.20. On their own k-mesh, these sums have 0.40 states per eV and atom at the Fermi level.", "The resistivity times λ is 10.5 × 10⁻¹⁶ Ω m² along c, 15.3 along a and 31.6 along b, with a harmonic mean of 15.6."]}, "run_times": {"this_property": ["r²SCAN single point with band energies (6 atoms, 320 k-points, bands at 102 k-points): 24 s on 4 vCPUs (AMD EPYC).", "r²SCAN single point with band energies, 4 runs (6 atoms, 320 k-points): from 11 s (bands at 246 k-points) to 15 s (bands at 320 k-points) on 16 vCPUs (AMD EPYC), summing to 50 s.", "BoltzTraP2, band interpolation and Boltzmann transport, 3 runs (6 atoms, 4 bands): from 8 s (102 irreducible k-points) to 10 s (246 irreducible k-points) on 4 vCPUs (AMD EPYC), summing to 26 s.", "Together these used 17 vCPU-minutes."]}}